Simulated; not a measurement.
{"formula": "Fe5Rh", "space_group": "C2/m", "property": "magnetic ground state among collinear orders", "method": {"name": "r²SCAN", "program": "dft", "known_error": "On metals of V to Ni other than oxides and halides in our tests, it told rightly whether a magnet has a net moment or is an antiferromagnet in 82 of 96, made strong magnets' net moments 14% too large on average, and gave moments to 13 of 22 that have no magnetic order. Its competing phases and elements may have used any of our builds. Put on one zero, their energies agreed within 0.13 meV per atom in nine of ten, but about one magnetic run in fifty ended in another state."}, "notes": ["The moments are spins alone, and a site's is that within a sphere whose radius is about 0.4 of its atom's shortest bond.", "A label such as Fe1 counts that element's sites, in the structure's order.", "Moments that are too large can reverse the polarisation's sign, as they do in iron.", "r²SCAN puts the magnetic metals Cr, Fe and Co too low in energy beside many of their compounds, so one that has been made can seem unstable, most of all where that element is among its competing phases.", "In our tests r²SCAN made most magnetic metals' net moments too large, a few by over half. A weak moment can be several times too large, and even a large one may not be real."], "caution": "Some of these results are doubtful; see the notes after them.", "values": {"magnetic_order": "ferromagnetic", "kind_of_order_is_decided_in_this_method": true, "net_moment_μB_per_formula_unit": 14.76, "magnetisation_T": 2.33, "site_moments_μB": {"Fe1": 2.8, "Fe2": 2.97, "Fe3": 2.94, "Rh": 0.9}, "spin_polarisation_at_fermi_level_percent": -46, "list_of_orders": [{"order": "parallel spins", "energy_meV_per_magnetic_atom": 0}, {"order": "spins opposed in none of the Fe3–Fe3 pairs at 2.47 Å, none of the Fe2–Fe3 pairs at 2.50 Å, none of the Fe1–Fe2 pairs at 2.50 Å and all of the Fe2–Fe2 pairs at 2.54 Å", "energy_meV_per_magnetic_atom": 115}, {"order": "spins opposed in none of the Fe3–Fe3 pairs at 2.47 Å, half of the Fe2–Fe3 pairs at 2.50 Å, none of the Fe1–Fe2 pairs at 2.50 Å and none of the Fe2–Fe2 pairs at 2.54 Å", "energy_meV_per_magnetic_atom": 206}, {"order": "spins opposed in all of the Fe3–Fe3 pairs at 2.47 Å, none of the Fe2–Fe3 pairs at 2.50 Å, none of the Fe1–Fe2 pairs at 2.50 Å and none of the Fe2–Fe2 pairs at 2.54 Å", "energy_meV_per_magnetic_atom": 272}]}, "structure": {"cell": {"a": 9.219, "b": 2.901, "c": 5.811, "beta": 108.53}, "sites": [["Fe", "2a", 0, 0, 0], ["Fe", "4i", 0.3316, 0, 0.6717], ["Fe", "4i", 0.332, 0, 0.1607], ["Rh", "2c", 0, 0, 0.5]], "relaxed_in": "r²SCAN", "starting_structure": "a calculated one from the Alexandria database"}, "ground_state": {"method": "r²SCAN", "program": "dft", "energy_above_hull_meV_per_atom": 1}, "notes_on_the_results": {"notes": ["By their coarse meshes of k-points, the list's energies can be several meV off.", "The polarisation is averaged over about 0.1 eV, and is negative since it favours the minority spin.", "This is the lowest state found from 29 collinear starts. The list's distances and energies, per Fe, are from rougher runs with fewer k-points, on the structure relaxed from parallel spins. With the two compared states relaxed and with the full k-points, the best other state lies 110 meV per Fe higher. The list leaves out further states, from +300 up.", "The ground state leaves out spin–orbit coupling, which is strong on Rh, and can change or remove the moments, and with them the order and any gap."]}}